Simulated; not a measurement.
{"formula": "Mg2Si", "space_group": "Fm-3m", "property": "the gap in a hybrid whose share of exact exchange follows the crystal's screening", "method": {"name": "a dielectric-dependent hybrid, starting from the crystal as relaxed in r²SCAN", "program": "dft", "run_in": "DD-r²SCANH", "in_general": "DD-r²SCANH is r²SCAN with a share 1/ε∞ of exact exchange at every range. Elements beyond Ni bring spin–orbit coupling, except beside some lanthanides. Zero-point motion, narrowing wide gaps by up to 1 eV, is omitted. Allowing for both, over 39 solids (Riemelmoser et al., 2026, Nat. Commun. 17, 8323) its mean error was 0.1 eV for gaps under 4.5 eV and 0.4 above. HSE06 rivals it only below 2 eV. The DFT code gives the permittivity and the levels, and our own scripts find the band edges among them.", "caveats": ["This hybrid has no fitted number, but its authors chose r²SCAN as its base by agreement with measured band gaps, and this crystal may have been among those compared."]}, "notes": ["The DFT code calculated the crystal as relaxed in r²SCAN, with no atom moved, in the dielectric-dependent hybrid DD-r²SCANH, which here is r²SCAN with 7.8% exact exchange at every range.", "That share is the inverse of the electronic permittivity, which by perturbation theory in r²SCAN is 12.8."], "values": {"band_gap_by_DD-r²SCANH_in_eV": 0.7, "excess_of_the_least_direct_gap_over_the_band_gap_by_DD-r²SCANH_in_eV": 2.09, "electronic_permittivity_by_r²SCAN": 12.77}, "structure": {"cell": {"a": 6.338}, "sites": [["Mg", "8c", 0.25, 0.25, 0.25], ["Si", "4a", 0, 0, 0]], "relaxed_in": "r²SCAN", "starting_structure": "a measured one from the Crystallography Open Database"}, "notes_on_the_results": {"notes": ["Band gap in DD-r²SCANH, without spin–orbit coupling: 0.70 eV, indirect, from Γ to X. The least direct gap is 2.79 eV, at Γ."]}, "run_times": {"this_calculation": ["r²SCAN DFPT permittivity and Born charges with their ground state (3 atoms, 6×6×6 k-mesh, 8×8×8 k-mesh for the field's response in a reduced basis): 19 s on 4 vCPUs (Intel Xeon).", "r²SCAN-based global hybrid single point (3 atoms, 6×6×6 k-mesh): 5 s on 16 vCPUs (Intel Xeon).", "r²SCAN-based global hybrid single point with band energies (3 atoms, 6×6×6 k-mesh, bands at 1 k-point): 4 s on 16 vCPUs (Intel Xeon).", "Together these used 3.7 vCPU-minutes."]}}